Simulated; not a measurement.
{"formula": "SrBi2Ta2O9", "space_group": "Cmc2_1", "property": "a dopant's or impurity's charge states, levels and formation energy", "of": {"defect": "Ce on Ta's site"}, "series": ["Guests on Ta's site in SrBi2Ta2O9 (Cmc2_1)", "Ce on Ta's site in different crystals"], "results": {"r²SCAN": {"method": {"name": "r²SCAN supercell at one k-point, searched from several starting structures in PBEsol, corrected for its size, and set against HSE06's band edges, with the energies of the states that are stable or nearly so from a larger supercell of 252 atoms", "program": "VASP 6.6.1 for the supercells and the alignment of the band edges, and our DFT code for the host's permittivities, gap in HSE06 and competing phases, with our own scripts for the search, the relaxations and the size correction", "known_error": "Levels of a 4f shell weren't checked against measurement. In r²SCAN, Eu's lay 1.1 and 2.9 eV nearer the valence band, in two crystals, than an empirical model of spectra puts them. Formation energies were checked only for 8 interstitial 3d metals in Si, and were 0.43 eV (16%) from measured ones on average, and mostly too low.", "formation_energies": "They are VASP's, all raised by 0.11 eV, which is our DFT code's difference from it on single points at a charge of −1, each with its own elements. That is because VASP's PAW files here are lighter."}, "values": {"host_band_gap_in_HSE06_eV": 3.77, "stable_charges": [1, -1], "transition_levels": [{"charges": "+1/-1", "above_valence_band_eV": 1.05, "below_conduction_band_eV": 2.72}], "formation_energy_with_fermi_level_at_valence_band_top_eV": {"+1": 1.29, "-1": 3.39}, "formation_energy_with_fermi_level_in_mid_gap_eV": 1.5, "growth_for_these_energies": {"favours_the_defect": "most", "chemical_potentials_from_elements_at_0_K_eV": {"Ce": -8.97, "Ta": -8.93}, "in_equilibrium_with": ["O₂ gas at 1000 K and 1 bar", "solid Bi₂O₃ from the Materials Project", "solid Sr₂Ta₂O₇ from the Materials Project", "solid CeO₂ from the Materials Project"]}, "further_charges_may_be_stable": true}, "bader_charges": {"method": "Bader's partition of r²SCAN's density in our DFT code, on VASP's structures and spins, in units of e. They are usually much smaller than formal charges.", "by_the_cell's_charge": {"+1": {"guest": 2.38, "atom_that_it_replaces": 3.02, "nearest_neighbours": [{"element": "O", "count": 6, "mean_charge": -1.18, "in_the_perfect_crystal": -1.32}]}, "−1": {"guest": 2.38, "atom_that_it_replaces": 3.02, "nearest_neighbours": [{"element": "O", "count": 6, "mean_charge": -1.28, "in_the_perfect_crystal": -1.32}]}}}, "second_code": {"method": "Our DFT code repeated the stable states in r²SCAN as single points on VASP's structures and spins, with its own PAW files and its own energies of the elements. It then searched each for a lower electronic state, with the spin free and the atoms held. The structures, the band edges, any change in a larger supercell and any hydrogen-like estimate are taken from the first calculation, so those aren't checked.", "levels_above_valence_band": {"(+1/−1)": {"VASP_eV": 1.05, "dft_eV": 1.09, "difference_as_percent_of_the_gap": 1.2}}, "formation_energy_from_the_elements_in_mid_gap": {"VASP_eV": 1.36, "dft_eV": 1.46, "difference_as_percent": 7.8}, "search_by_charge": {"+1": "It found no state more than 0.05 eV lower.", "−1": "It found no state more than 0.05 eV lower."}}}, "HSE06": {"method": {"name": "HSE06 supercell at one k-point, with the atoms relaxed from where r²SCAN left them after a search in PBEsol, and corrected for its size, with r²SCAN's changes of energy in a larger supercell of 252 atoms", "program": "Our DFT code, after the semilocal runs in VASP 6.6.1, with our own scripts for the search, the relaxations and the size correction", "known_error": "Levels of a 4f shell weren't checked against measurement. In r²SCAN, Eu's lay 1.1 and 2.9 eV nearer the valence band, in two crystals, than an empirical model of spectra puts them."}, "values": {"host_band_gap_eV": 3.76, "stable_charges": [1, -1], "transition_levels": [{"charges": "+1/-1", "above_valence_band_eV": 1.11, "below_conduction_band_eV": 2.65}], "further_charges_may_be_stable": true}}, "DD-RSH-CAM": {"method": {"name": "DD-RSH-CAM supercell at one k-point, with the atoms relaxed from where r²SCAN left them after a search in PBEsol, and corrected for its size, with r²SCAN's changes of energy in a larger supercell of 252 atoms", "program": "Our DFT code, after the semilocal runs in VASP 6.6.1, with our own scripts for the search, the relaxations and the size correction", "known_error": "Levels of a 4f shell weren't checked against measurement. In r²SCAN, Eu's lay 1.1 and 2.9 eV nearer the valence band, in two crystals, than an empirical model of spectra puts them."}, "values": {"host_band_gap_eV": 4.43, "stable_charges": [1, -1], "transition_levels": [{"charges": "+1/-1", "above_valence_band_eV": 1.55, "below_conduction_band_eV": 2.89}], "further_charges_may_be_stable": true}}}, "formation_energy_from_the_elements_in_mid_gap": {"about": "The guest comes from its element at 0 K, and any atom that it replaces returns to its own, so no compound limits their chemical potentials. The Fermi level is in the middle of HSE06's gap, and each method has its own lowest charge there. The elements have r²SCAN's structures and magnetic orders in each method, but for weak moments and moves worth under 0.05 eV, and any change that r²SCAN found in a larger supercell is added in each. Unless it's noted otherwise, the r²SCAN and rev-vdW-DF2 values are VASP's, shifted by our DFT code's difference from it on single points in r²SCAN. The HSE06 value comes from the same code and supercells as its levels, with no dispersion forces. The rev-vdW-DF2 value comes from single points in VASP on r²SCAN's structures and spins, at each charge within 0.5 eV of the lowest in r²SCAN. HSE06's and rev-vdW-DF2's formation energies haven't been checked against measurements. HSE06's value rests on elemental Ce and Ta, and a hybrid is poorly suited to a metal with partly filled d bands.", "r²SCAN": {"program": "VASP, shifted towards our DFT code", "charge": -1, "energy_eV": 1.46}, "HSE06": {"program": "our DFT code", "charge": -1, "energy_eV": 0.92, "by_charge_with_fermi_level_at_valence_band_top_eV": {"+1": 0.58, "−1": 2.8}}, "rev-vdW-DF2": {"program": "VASP, shifted towards our DFT code", "charge": -1, "energy_eV": 1.4}, "agreement": {"on_the_sign": "they agree", "spread_eV": 0.54, "spread_as_percent_of_the_mean_size": 43}}, "explaining_quantities": {"about": "These are for the first supercell, and the charges that came out stable, except those whose energy is only an estimate. Each functional relaxes from the last one's structure, and stops once it's predicted to gain under 8 meV more (16 in r²SCAN, after its first step), so distances may be a few hundredths of an Å off its own minimum, or still the last one's. One k-point can split bonds that should be equal, by as much as 6% for a soft centre in a narrow gap, and so a splitting of that size doesn't show a real distortion. A guest's move off its site may be false too. Orbitals are Kohn–Sham ones at the supercell's one k-point, which misses the band edges, and count from that functional's own valence-band top with no correction for the cell's charge, so they aren't transition levels. The nearest atoms needn't all be bonded.", "host_band_edges_on_r²SCAN's_structure_with_the_mean_potentials_aligned": {"r²SCAN": {"valence_band_top_eV": 0.0, "conduction_band_bottom_eV": 2.92}, "HSE06": {"valence_band_top_eV": -0.57, "conduction_band_bottom_eV": 3.2}}, "host_static_permittivity_in_r²SCAN_principal_values": [65.8, 75.7, 85.4], "r²SCAN": {"moments_and_shares": "within VASP's atomic spheres", "nearest_atoms_of_the_replaced_atom_Å": {"O": [1.89, 1.95, 1.96, 2.01, 2.03, 2.12]}, "by_charge": {"+1": {"nearest_atoms_Å": {"O": [2.13, 2.14, 2.19, 2.19, 2.29, 2.41]}, "guest_off_its_site_Å": 0.24, "largest_move_of_a_host_atom_Å": 0.87, "the_cell's_moment_μB": 0, "highest_filled_orbital": {"eV": 0.11, "percent_on_the_guest": 3}, "lowest_empty_orbital": {"eV": 2.13, "percent_on_the_guest": 100}}, "-1": {"nearest_atoms_Å": {"O": [2.16, 2.18, 2.21, 2.23, 2.34]}, "guest_off_its_site_Å": 0.13, "largest_move_of_a_host_atom_Å": 0.38, "the_cell's_moment_μB": 0, "highest_filled_orbital": {"eV": 0.01, "percent_on_the_guest": 3}, "lowest_empty_orbital": {"eV": 2.52, "percent_on_the_guest": 100}}}}, "HSE06": {"moments_and_shares": "Hirshfeld's and Voronoi's, in our DFT code", "nearest_atoms_of_the_replaced_atom_Å": {"O": [1.88, 1.94, 1.95, 2.01, 2.04, 2.09]}, "by_charge": {"+1": {"nearest_atoms_Å": {"O": [2.13, 2.19, 2.19, 2.26, 2.39]}, "guest_off_its_site_Å": 0.24, "largest_move_of_a_host_atom_Å": 0.89, "the_cell's_moment_μB": 0, "highest_filled_orbital": {"eV": 0.09, "percent_on_the_guest": 1}, "lowest_empty_orbital": {"eV": 3.85, "percent_on_the_guest": 94}}, "-1": {"nearest_atoms_Å": {"O": [2.09, 2.15, 2.16, 2.2, 2.22, 2.32]}, "guest_off_its_site_Å": 0.13, "largest_move_of_a_host_atom_Å": 0.35, "the_cell's_moment_μB": 0, "highest_filled_orbital": {"eV": -0.01, "percent_on_the_guest": 0}, "lowest_empty_orbital": {"eV": 4.17, "percent_on_the_guest": 2}}}}, "DD-RSH-CAM": {"moments_and_shares": "Hirshfeld's and Voronoi's, in our DFT code", "nearest_atoms_of_the_replaced_atom_Å": {"O": [1.87, 1.94, 1.94, 2.02, 2.04, 2.08]}, "by_charge": {"+1": {"nearest_atoms_Å": {"O": [2.12, 2.18, 2.18, 2.24, 2.39]}, "guest_off_its_site_Å": 0.26, "largest_move_of_a_host_atom_Å": 0.9, "the_cell's_moment_μB": 0, "highest_filled_orbital": {"eV": 0.04, "percent_on_the_guest": 1}, "lowest_empty_orbital": {"eV": 4.91, "percent_on_the_guest": 0}}, "-1": {"nearest_atoms_Å": {"O": [2.1, 2.14, 2.16, 2.19, 2.22, 2.32]}, "guest_off_its_site_Å": 0.14, "largest_move_of_a_host_atom_Å": 0.37, "the_cell's_moment_μB": 0, "highest_filled_orbital": {"eV": -0.01, "percent_on_the_guest": 0}, "lowest_empty_orbital": {"eV": 4.86, "percent_on_the_guest": 0}}}}}, "structure": {"host": {"relaxed_in": "r²SCAN", "relaxed_by": "our DFT code", "cell": {"a": 25.143, "b": 5.553, "c": 5.558}, "sites": [["Sr", "4a", 0, 0.2478, 0], ["Bi", "8b", 0.1999, 0.2819, 0.0875], ["Ta", "8b", 0.0833, 0.2521, 0.4973], ["O", "4a", 0, 0.2068, 0.4833], ["O", "8b", 0.0675, 0.4914, 0.7453], ["O", "8b", 0.0836, 0.0127, 0.2263], ["O", "8b", 0.1567, 0.317, 0.4776], ["O", "8b", 0.2503, 0.0204, 0.2961]], "starting_structure": "a measured one from the Crystallography Open Database"}, "defect_in_r²SCAN": {"supercell_vectors_Å": [[0.0, 0.0, -11.117], [0.0, 11.105, -5.558], [12.571, -2.776, 0.0]], "the_16_nearest_atoms_from_the_guest_by_charge_Å": {"+1": [["O", -0.2, -1.78, 1.14], ["O", -0.72, 1.35, 1.5], ["O", -0.6, 1.56, -1.42], ["O", -0.13, -1.28, -1.77], ["O", 2.21, 0.33, 0.49], ["O", -2.39, -0.3, -0.11], ["Sr", -2.3, -0.03, -2.74], ["Sr", -2.33, 2.74, 0.04], ["Sr", -2.33, -2.81, 0.03], ["O", 3.35, 0.94, 1.15], ["Sr", -2.36, -0.02, 2.82], ["Bi", 2.85, 0.15, -2.52], ["Ta", -0.18, 2.74, 2.79], ["Ta", -0.23, -2.84, 2.77], ["Bi", 2.74, 2.9, 0.11], ["Ta", -0.2, 2.78, -2.87]], "-1": [["O", 2.06, 0.43, -0.06], ["O", -0.07, -1.84, 1.14], ["O", -0.69, 1.39, 1.53], ["O", -0.04, -1.23, -1.84], ["O", -0.63, 1.59, -1.43], ["O", -2.32, -0.34, -0.1], ["Sr", -2.22, -0.01, -2.74], ["Sr", -2.26, 2.78, 0.06], ["Sr", -2.24, -2.83, 0.07], ["Sr", -2.27, -0.01, 2.85], ["Bi", 2.87, 0.18, -2.29], ["Bi", 2.88, 2.57, 0.43], ["Ta", -0.12, 2.77, 2.79], ["Ta", -0.11, -2.83, 2.78], ["Ta", -0.11, 2.79, -2.83], ["O", 1.72, 2.4, 2.67]]}}}, "notes": {"on all the methods": ["Charges from +1 to −3 were calculated, in a supercell of 112 atoms whose images lie 11.1 Å apart. There, at one mean-value k-point, away from Γ, VASP relaxed 79 defect structures with PBEsol, and then, with r²SCAN, the best at each charge that the defect held. A relaxation stops, often at its first step in the second functional, once it is predicted to gain under 4 meV more in the first or 8 meV in the second (16 after its first step), and that gain is counted. One that runs out of steps may have up to 50 meV left. The size correction (after Kumagai and Oba) uses a static permittivity of 66 to 85 by axis. Of the structures in PBEsol, 16 began from random distortions, at charges of +1 and −1. Where PBEsol left other forms near the best there, the lowest few were relaxed in r²SCAN too. Last, at +1, 16 in PBEsol began with two of the host's O atoms joined, which led to a lower state at a charge of +1. That stage, with its finds carried to nearby charges, lowered the first supercell's own state by 0.25 eV at +1.", "The search didn't go past a charge of +1, at which two O are bonded to each other. Such a state can often take a further hole, so a higher charge may be stable.", "This Ce has no valence electron left to give once the defect's charge is −1, so at +1 the further holes are on the host's atoms.", "Only the nearest neighbours are listed, so longer bonds may be left out.", "Every value leaves out spin–orbit coupling, which in r²SCAN narrows the host's gap by 0.02 eV (1%).", "The host was relaxed with its symmetry kept. On a coarser k-mesh that both codes took, VASP's gap with the supercell's PAW files differs from our DFT code's in HSE06 by −0.061 eV (−1.6%), and in DD-RSH-CAM by −0.062 eV (−1.4%). The conduction-band bottom is set by our DFT code's gap, so depths below it from VASP's cells would change by as much against VASP's own.", "DD-RSH-CAM's share of exact exchange comes from the electronic permittivity in r²SCAN, and wasn't made self-consistent. Fitted to the screening in the random-phase approximation on r²SCAN's bands, its inverse range is 1.40 Å⁻¹.", "The search can still miss a lower structure. In 91 settled defects of a random sample, twelve further random starting structures at each charge that they held lowered the least energy at some Fermi level by over 0.1 eV in 11, in r²SCAN's first supercell. The median of those falls was 0.4 eV (17% of the gap), and the largest 1.9 eV. Counting unstable charges too, 27 of 424 states fell by over 0.1 eV. This record's values include no such further random structures.", "At a charge of +1, the search's last stage replaced its earlier state, for a gain of under 0.5 eV. That earlier state could still be the lower in a larger supercell or a hybrid.", "To scale any error here, 0.1 eV is 2.7% of this crystal's gap in HSE06. The tests and other runs of ours that the methods' notes cite mostly used earlier builds of the programs."], "on r²SCAN": ["Aligned by the mean electrostatic potential, HSE06's valence-band top lies 0.57 eV below r²SCAN's, and its conduction-band bottom 0.28 eV above r²SCAN's, whose gap is 2.92 eV with the supercell's settings. Unless it is said below, a deep level stays put while those edges move, so its depth changes by that edge's shift.", "With r²SCAN, VASP also relaxed the states that are stable or nearly so in a larger supercell, of 252 atoms whose images lie 15.1 Å apart, and corrected them likewise. That changed their energies by −0.02 eV at +1, −0.02 eV at 0, −0.03 eV at 0 with the hole trapped and +0.01 eV at −1. The results include those changes, while the structures and the relaxation that follows a capture are the first cell's. Any other charge takes the change of the nearest one that was repeated without a trapped carrier. Counting from the valence-band top, the first cell alone gave (+1/−1) at 1.03 eV.", "The level (+1/−1) takes more than one electron at once (negative U), and there the charge 0 lies 0.27 eV higher with its hole self-trapped (and its self-interaction taken out).", "The following capture's numbers are only for information, and aren't settled, since one of its two states is never stable. At a charge of 0 the defect can capture an electron from the conduction-band bottom, which frees 2.99 eV. The atoms then move, by 3.9 amu^½ Å in mass-weighted distance, and give 1.16 eV to phonons, so the emission peaks at 1.82 eV. Of that relaxation, 0.28 eV is the correction for the cell's size, mostly for the ions' polarisation beyond it. The motion and its forces are only those within the cell. By the forces that set off that motion, the phonons' mean energy is 55 meV, and so the Huang–Rhys factor is 21. That makes the band 0.59 eV wide at half its height in the cold, and 0.67 eV at 300 K. The two states' parabolas cross 0.72 eV up, which is the classical barrier to capture without light. Any error in HSE06's gap passes into these energies. This capture is at the level (0/−1), 0.78 eV above the valence-band top and 2.99 eV below the conduction-band bottom. That isn't among the levels above, since the state at a charge of 0 misses being stable by 0.27 eV where it comes nearest. In that state the hole traps itself. 62% of its orbital is on one O, with 17% on another O nearby. The first O's 2 bonds to Ta, of 2.06 to 2.21 Å, lengthen by between 0.01 and 0.20 Å, and its 4 bonds to Sr, of 2.48 to 3.09 Å, change by between −0.02 and +0.08 Å. Farther out, three O at 2.65 to 3.96 Å move most, by 0.16 to 0.21 Å.", "Where Ce has a partly filled d or f shell, its levels are less sure, since r²SCAN misplaces such a shell. Spin–orbit coupling is left out, though it is strong in the f shell of Ce.", "With the Fermi level at the valence-band top, the formation energy is 2.61 eV at a charge of 0. By these runs that charge is never stable.", "O₂ is taken as no richer than at 1000 K and 1 bar, and all else is at 0 K. With the Fermi level less than 0.38 eV below the conduction-band bottom its energy is below zero, so it would form until it had pushed the Fermi level back.", "In such a compound of Bi and Ta, HSE06's gap may be too wide as well as too narrow, and the levels' depths err with it. The edges' error also passes into the formation energies of charged states, and of those with a shallow or localised carrier.", "The chemical potentials rest on energies at 0 K in r²SCAN, by our DFT code, of the elements, the host and any competing phases, each relaxed within its symmetry and searched for lower magnetic states in small cells. Those phases were picked from lists of known and predicted crystals by earlier calculations and learned potentials' estimates, so one may have been missed. Unmeasured cells that seem to be only the host with a little of the guest weren't counted."], "on HSE06": ["Our DFT code then relaxed the perfect cell and four of the defect's structures in HSE06, on the same lattice. The perfect cell's atoms moved by up to 0.07 Å, which gained 0.29 eV, and the defect's structures were given the same moves beforehand. The valence-band top and the gap of 3.76 eV are HSE06's by our DFT code for the crystal's own cell, whose atoms were relaxed likewise, but on a k-mesh and with its symmetry kept. That narrowed the gap by 0.01 eV.", "At each structure's end our DFT code searched for a lower electronic state, with the net spin free. The atoms were held in that search, so it can miss a state that is lower only once they have moved. For the states that count it found none more than 0.03 eV lower.", "With r²SCAN, VASP also relaxed the states that are stable or nearly so in a larger supercell, of 252 atoms whose images lie 15.1 Å apart, and corrected them likewise. That changed their energies by −0.02 eV at +1, −0.03 eV at 0 and +0.01 eV at −1. HSE06 wasn't run in that cell, and its energies at those charges are given the same changes. Any other charge takes the change of the nearest one that was repeated without a trapped carrier. Where its own hole is spread and not trapped, that state takes the change of the one without it.", "As the Fermi level rises through the gap, the defect's charge goes from +1 to −1. (+1/−1) lies 1.11 eV above the valence-band top and 2.65 eV below the conduction-band bottom. It takes more than one electron at once (negative U), and there the charge 0 lies 0.43 eV higher.", "Counting from the valence-band top, the study from r²SCAN's energies, in HSE06's gap of 3.77 eV on r²SCAN's structure, has (+1/−1) at 1.05 eV.", "At a charge of −1, it has 6 O at 2.09 to 2.32 Å, where Ta had 6 O at 1.87 to 2.09 Å.", "The defect's own relaxation in HSE06 gained 0.09 eV at +1, 0.06 eV at 0 and 0.02 eV at −1.", "The following capture's numbers are only for information, and aren't settled, since one of its two states isn't counted as stable. At a charge of 0 the defect can capture an electron from the conduction-band bottom, which frees 3.08 eV. The atoms then move, by 4.1 amu^½ Å in mass-weighted distance, and give 0.99 eV to phonons, so the emission peaks at 2.08 eV. Of that relaxation, 0.25 eV is the correction for the cell's size, mostly for the ions' polarisation beyond it. The motion and its forces are only those within the cell. By the forces that set off that motion, the phonons' mean energy is 61 meV, and so the Huang–Rhys factor is 16. That makes the band 0.58 eV wide at half its height in the cold, and 0.64 eV at 300 K. The two states' parabolas cross 1.1 eV up, which is the classical barrier to capture without light. Any error in HSE06's gap passes into these energies. This capture is at the level (0/−1), 0.68 eV above the valence-band top and 3.08 eV below the conduction-band bottom. That isn't among the levels above, since the state at a charge of 0 misses being stable by 0.43 eV where it comes nearest. In that state, with one unpaired electron and 68% of the atoms' spin on one Bi and two O, it has 6 O at 2.14 to 2.27 Å, where Ta had 6 O at 1.87 to 2.09 Å.", "Where Ce has a partly filled d or f shell, its levels are less sure, since its starting structures and spins come from semilocal functionals, and a hybrid too can misplace such a shell. Spin–orbit coupling is left out, though it is strong in the f shell of Ce.", "In such a compound of Bi and Ta, HSE06's gap may be too wide as well as too narrow, and the levels' depths err with it."], "on DD-RSH-CAM": ["Our DFT code then relaxed the perfect cell and four of the defect's structures in DD-RSH-CAM, on the same lattice. The perfect cell's atoms moved by up to 0.13 Å, which gained 1.06 eV, and the defect's structures were given the same moves beforehand. The valence-band top and the gap of 4.43 eV are DD-RSH-CAM's by our DFT code for the crystal's own cell, whose atoms were relaxed likewise, but on a k-mesh and with its symmetry kept. That narrowed the gap by 0.03 eV. DD-RSH-CAM's share of exact exchange falls from 100% at short range to 19% at long range, which is the inverse of the crystal's electronic permittivity, and is half way between at 0.3 Å. Where a band edge is made of d levels whose shell isn't full, DD-RSH-CAM's gap can be far too wide: by 1 to 3 eV in the monoxides from MnO to NiO (Liu et al., 2020, J. Phys.: Condens. Matter 32, 015502). In our tests it is 0.7 eV too wide in TiO₂, whose shell is empty, and in LiCoO₂, whose cobalt has no moment, it is 6.5 eV where HSE06 gives 4.2.", "At each structure's end our DFT code searched for a lower electronic state, with the net spin free. The atoms were held in that search, so it can miss a state that is lower only once they have moved. For the states that count it found none more than 0.03 eV lower.", "With r²SCAN, VASP also relaxed the states that are stable or nearly so in a larger supercell, of 252 atoms whose images lie 15.1 Å apart, and corrected them likewise. That changed their energies by −0.02 eV at +1, −0.03 eV at 0 and +0.01 eV at −1. DD-RSH-CAM wasn't run in that cell, and its energies at those charges are given the same changes. Any other charge takes the change of the nearest one that was repeated without a trapped carrier. Where its own hole is spread and not trapped, that state takes the change of the one without it.", "As the Fermi level rises through the gap, the defect's charge goes from +1 to −1. (+1/−1) lies 1.55 eV above the valence-band top and 2.89 eV below the conduction-band bottom. It takes more than one electron at once (negative U), and there the charge 0 lies 0.41 eV higher.", "Counting from the valence-band top, the study from r²SCAN's energies, in HSE06's gap of 3.8 eV, has (+1/−1) at 1.05 eV. That puts (+1/−1) 2.72 eV below HSE06's conduction-band bottom.", "At a charge of −1, it has 6 O at 2.10 to 2.32 Å, where Ta had 6 O at 1.87 to 2.07 Å.", "The defect's own relaxation in DD-RSH-CAM gained 0.28 eV at +1, 0.17 eV at 0 and 0.07 eV at −1.", "The following capture's numbers are only for information, and aren't settled, since one of its two states isn't counted as stable. At a charge of 0 the defect can capture an electron from the conduction-band bottom, which frees 3.29 eV. The atoms then move, by 4.5 amu^½ Å in mass-weighted distance, and give 1.15 eV to phonons, so the emission peaks at 2.14 eV. Of that relaxation, 0.25 eV is the correction for the cell's size, mostly for the ions' polarisation beyond it. The motion and its forces are only those within the cell. By the forces that set off that motion, the phonons' mean energy is 63 meV, and so the Huang–Rhys factor is 18. That makes the band 0.64 eV wide at half its height in the cold, and 0.69 eV at 300 K. The two states' parabolas cross 0.99 eV up, which is the classical barrier to capture without light. Any error in DD-RSH-CAM's gap passes into these energies. This capture is at the level (0/−1), 1.14 eV above the valence-band top and 3.29 eV below the conduction-band bottom. That isn't among the levels above, since the state at a charge of 0 misses being stable by 0.41 eV where it comes nearest. In that state, with one unpaired electron and 77% of the atoms' spin on two O and one Bi, it has 6 O at 2.13 to 2.28 Å, where Ta had 6 O at 1.87 to 2.07 Å.", "Where Ce has a partly filled d or f shell, its levels are less sure, since its starting structures and spins come from semilocal functionals, and a hybrid too can misplace such a shell. Spin–orbit coupling is left out, though it is strong in the f shell of Ce."]}, "run_times": ["HSE06 single point, with a search for lower states, in our DFT code, 2 runs (112 atoms): 505 to 852 s each on 8 vCPUs (AMD EPYC).", "HSE06 relaxation, with a search for lower states, in our DFT code, 5 runs (112 atoms): 1,200 to 6,525 s each on 8 vCPUs (AMD EPYC, Intel Xeon).", "HSE06 band edges of the host in our DFT code (28 atoms): 61 s on 16 vCPUs (AMD EPYC).", "HSE06 relaxation of the host's own cell in our DFT code (28 atoms): 318 s on 8 vCPUs (AMD EPYC).", "HSE06 band edges of the host in our DFT code (28 atoms): 111 s on 8 vCPUs (AMD EPYC).", "DD-RSH-CAM single point, with a search for lower states, in our DFT code, 2 runs (112 atoms): 1,713 to 3,356 s each on 8 vCPUs (AMD EPYC, Intel Xeon).", "DD-RSH-CAM relaxation, with a search for lower states, in our DFT code, 5 runs (112 atoms): 2,359 to 15,243 s each on 8 vCPUs (AMD EPYC, Intel Xeon).", "DD-RSH-CAM band edges of the host in our DFT code (28 atoms): 129 s on 16 vCPUs (AMD EPYC).", "DD-RSH-CAM relaxation of the host's own cell in our DFT code (28 atoms): 524 s on 8 vCPUs (AMD EPYC).", "DD-RSH-CAM band edges of the host in our DFT code (28 atoms): 783 s on 8 vCPUs (Intel Xeon).", "HSE06 single point of a reference in our DFT code, 2 runs (1 atoms): 25 to 27 s each on 8 vCPUs (AMD EPYC).", "r²SCAN single point, with a search for lower states, in our DFT code, 3 runs (112 atoms): 125 to 345 s each on 8 vCPUs (AMD EPYC, Intel Xeon).", "r²SCAN single point of a reference in our DFT code, 2 runs (1 atoms): 3 to 4 s each on 8 vCPUs (AMD EPYC)."]}